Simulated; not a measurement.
{"material": "amorphous Si₂N₂O", "defect": "P in place of Si", "method": "These results are calculated by density functional theory, in the hybrid HSE06 unless a key names another functional. The film is modelled by 6 periodic cells, with no surface, which were chosen from 32 for a low energy, a wide gap and few dangling bonds. First the learned potential PET-MAD-S 1.6 quenched 1 from the melt at about 60 K/ps, with springs to keep hot anions from pairing; learned NEP potentials quenched 5 from the melt at about 4 K/ps and a chosen density, with springs against gas molecules, and the learned PET-MAD-S 1.6 annealed those. r²SCAN then aged each by keeping whichever of over 100 local disturbances lowered it, and r²SCAN+rVV10 relaxed it to zero stress. Plain r²SCAN then relaxed its atoms once more. Each site is a random Si atom of a cell. The film only relaxes about the defect, and isn't melted or annealed with it, so an impurity that was there during growth may be bonded otherwise. Our plane-wave PAW DFT code relaxed each charge at fixed volume and spin, first in r²SCAN (500 eV) from distorted starts and from the neighbouring charges' structures, and then in HSE06 (450 eV) from the best of those, at the k-point (¼, ¼, ¼), with Γ too for the band edges. Spin–orbit coupling and zero-point motion are left out. Charged cells have Kumagai and Oba's correction, and vertical levels that of Gake et al., both in our own code, with the film's dielectric constants from perturbation theory in r²SCAN, at Γ in one to three of its cells.", "known_error": "In our tests, mostly on vacancies, H and main-group guests in oxides and nitrides, a site's thermodynamic level in HSE06 moved by 0.05 eV in VASP at the same structures (root mean square), by 0.2 in a cell four times as large, and by 0.2 with 60% more starts, which moved a mean of six sites by 0.1. Most hardly moved, and a few by 1 eV or more. Those starts moved HSE06's vertical levels by 0.4 eV, and formation energies in both HSE06 and r²SCAN by 0.2, apart from two sites in Si₃N₄. Where we compared them, HSE06's gaps of such cells lay from about 1.5 eV under measured ones (SiO₂ and AlN) to about 1 over (Nb₂O₅), so whether a level near an edge is in a real film's gap isn't settled.", "check_against_measurements": "We found no measured level of an identified defect in an amorphous nitride. In HSE06, eleven vertical levels in amorphous oxides were 0.9 eV from measured absorption, photoemission and detrapping energies (root mean square), which misses our bar of 0.6, though an absorption also has the attraction that these leave out. The error in a change was 1.2 eV, against 2.1 for predicting none. HSE06's thermodynamic levels in two silicate glasses failed against redox potentials in melts: under 80% of pairs were in order, and changes were worse than predicting none. A melt compensates each charge and these cells don't, and the errors follow the defect's charge, by about 1 eV for each unit.", "definitions": "A level is the Fermi level at which two relaxed charges are equal in energy, whatever barrier lies between them. A vertical level keeps the atoms of its first charge, and has no attraction between electron and hole. Each method's edges are its own highest filled and lowest empty levels of the same cell with nothing added. They can be tail states, and they and the film's own traps can lie on the miscoordinated atoms that a fast quench leaves. U is the level at which a charge gains an electron less that at which it loses one. It is given only at sites where every carrier is on or beside the defect, and the spin on the P changes in both steps with no bond between anions made or broken, so its mean needn't be the difference of the mean levels. A carrier counts as spread if under about half of it lies in a sphere of 15 atoms' volume. So small a cell can't hold a shallow, hydrogen-like state. A state with no unpaired electron is spin-restricted. Each method has its own state of each charge, which is the lowest that it found, except that one with a spread carrier has to be 0.7 eV lower to count, and one with a carrier trapped elsewhere 0.5 eV. Charges that weren't tried can be lower, as the film itself can trap further carriers. A bond is any contact within 0.45 Å of the covalent radii's sum that no third atom bridges at over 80°. Formation energies have the Fermi level at the method's own valence edge, and exchange atoms with black P and Si. They leave out what the glass itself gained, where undoing the defect shows a gain. If the P held all the change, its formal valence would be the charge plus 4. An atom's spin or share is that in its Voronoi cell.", "charges_tried": ["+1", "0", "−1"], "site": "1 of 6", "place_angstrom": [1.23, 8.39, 3.25], "bonds_of_the_Si_that_was_there_in_r2scan": "N at 1.69, N at 1.70, N at 1.73, N at 1.75 Å", "the_host_cells_atoms_by_number_of_bonds_in_r2scan": {"N": {"3": 44}, "O": {"2": 22}, "Si": {"4": 44}}, "structure_before_relaxing_made_from_the_r2scan_host": {"lattice_angstrom": [[11.022, -0.137, 0.061], [-0.137, 10.921, 0.035], [0.061, 0.035, 10.791]], "positions_angstrom": {"N1": [3.45, 0.89, 3.95], "N2": [7.99, 3.3, 9.17], "N3": [1.53, 9.65, 4.34], "N4": [6.12, 5.06, 7.89], "N5": [3.49, 0.44, 9.02], "N6": [10.26, 2.83, 3.14], "N7": [5.55, 7.4, 6.23], "N8": [6.37, 1.04, 4.39], "N9": [5.03, 4.61, 10.49], "N10": [3.64, 9.05, 10.58], "N11": [4.93, 0.68, 6.58], "N12": [4.88, 2.7, 8.5], "N13": [4.54, 2.79, 2.05], "N14": [6.62, 2.12, 0.44], "N15": [1.38, 8.79, 1.58], "N16": [0.16, 9.2, 6.72], "N17": [6.08, 4.74, 2.17], "N18": [4.64, 6.94, 9.14], "N19": [0.5, 1.02, 10.42], "N20": [4.67, 9.4, 4.94], "N21": [1.73, 7.89, 9.53], "N22": [10.86, 1.03, 7.78], "N23": [0.22, 6.28, 5.93], "N24": [6.95, 2.76, 6.6], "N25": [2.53, 2.38, 7.16], "N26": [7.3, 9.43, 4.46], "N27": [10.36, 9.59, 9.31], "N28": [8.84, 5.11, 7.34], "N29": [10.56, 7.89, 3.03], "N30": [3.05, 0.75, 0.91], "N31": [2.53, 7.8, 6.18], "N32": [8.3, 6.75, 2.13], "N33": [10.37, 7.36, 0.24], "N34": [9.1, 0.98, 10.05], "N35": [9.21, 7.87, 5.26], "N36": [0.75, 1.43, 5.12], "N37": [8.6, 5.72, 10.04], "N38": [2.05, 6.96, 3.7], "N39": [0.64, 3.85, 7.04], "N40": [9.26, 0.19, 4.24], "N41": [9.79, 4.44, 0.94], "N42": [3.1, 6.57, 0.95], "N43": [4.09, 9.12, 7.78], "N44": [10.11, 7.2, 8.21], "O45": [8.88, 10.09, 6.84], "O46": [9.87, 9.85, 1.2], "O47": [10.54, 3.34, 9.5], "O48": [2.37, 10.61, 6.56], "O49": [6.84, 0.93, 8.58], "O50": [6.06, 7.17, 3.55], "O51": [3.49, 4.93, 3.18], "O52": [5.25, 3.57, 4.64], "O53": [3.29, 4.76, 8.22], "O54": [2.64, 5.07, 5.75], "O55": [0.96, 5.16, 2.22], "O56": [7.74, 3.3, 3.99], "O57": [2.48, 2.73, 9.91], "O58": [1.22, 2.88, 1.32], "O59": [0.76, 0.7, 2.84], "O60": [7.61, 0.08, 2.02], "O61": [5.17, 0.2, 2.26], "O62": [9.73, 3.52, 5.61], "O63": [5.55, 10.76, 10.72], "O64": [5.86, 6.99, 0.84], "O65": [9.43, 5.41, 3.97], "O66": [7.38, 7.38, 8.23], "Si67": [5.92, 6.76, 7.84], "Si68": [9.25, 3.81, 4.11], "Si69": [10.39, 4.69, 6.56], "Si70": [5.65, 3.52, 0.91], "Si71": [5.9, 1.73, 7.52], "Si72": [6.59, 2.67, 4.93], "Si73": [6.59, 6.4, 2.18], "Si74": [6.31, 0.56, 1.16], "Si75": [4.82, 4.06, 3.15], "Si76": [1.79, 0.45, 4.12], "Si77": [10.37, 7.54, 6.53], "Si78": [-0.01, 8.1, 9.4], "Si79": [3.89, 10.71, 10.58], "Si80": [7.62, 0.06, 3.66], "Si81": [3.29, 2.1, 8.67], "Si82": [8.79, 9.6, 5.28], "Si83": [3.92, 1.23, 2.32], "Si84": [9.26, 6.14, 0.75], "Si85": [4.81, 4.37, 8.78], "Si86": [4.87, 0.24, 4.88], "Si87": [9.22, 4.12, 10.12], "Si88": [6.03, 8.3, 4.73], "Si89": [10.08, 10.69, 10.61], "Si90": [1.87, 6.44, 5.35], "Si91": [4.15, 8.36, 6.25], "Si92": [1.65, 9.28, 5.99], "Si93": [9.28, 7.0, 3.66], "Si94": [0.86, 2.12, 6.69], "Si95": [7.5, 4.04, 7.65], "Si96": [10.61, 1.26, 3.86], "Si97": [2.34, 4.12, 7.06], "Si98": [3.67, 10.72, 7.55], "Si99": [4.69, 6.29, 10.82], "Si100": [10.53, 1.73, 9.34], "Si101": [10.69, 8.48, 1.47], "Si102": [2.33, 8.04, 0.41], "Si103": [8.66, 6.42, 8.5], "Si104": [7.6, 1.76, 9.76], "Si105": [0.05, 3.86, 1.82], "Si106": [10.28, 10.24, 7.7], "Si107": [1.76, 1.75, 0.3], "Si108": [2.42, 5.86, 2.42], "Si109": [3.47, 8.23, 9.07], "P110": [1.23, 8.39, 3.25]}}, "gap_in_hse06_ev": 5.14, "gap_in_r2scan_ev": 4.16, "levels": [{"charges": "+1/0", "above_valence_edge_in_hse06_ev": 3.79, "below_conduction_edge_in_hse06_ev": 1.35, "above_valence_edge_in_r2scan_ev": 3.07}, {"charges": "0/−1", "above_valence_edge_in_hse06_ev": 3.32, "below_conduction_edge_in_hse06_ev": 1.81, "above_valence_edge_in_r2scan_ev": 2.69}, {"charges": "+1/−1", "above_valence_edge_in_hse06_ev": 3.56, "below_conduction_edge_in_hse06_ev": 1.58, "above_valence_edge_in_r2scan_ev": 2.88}], "vertical_levels": [{"from_charge": "0", "to_charge": "+1", "above_valence_edge_in_hse06_ev": 2.06, "below_conduction_edge_in_hse06_ev": 3.08}, {"from_charge": "0", "to_charge": "−1", "above_valence_edge_in_hse06_ev": 5.05, "below_conduction_edge_in_hse06_ev": 0.09}, {"from_charge": "−1", "to_charge": "0", "above_valence_edge_in_hse06_ev": 0.88, "below_conduction_edge_in_hse06_ev": 4.26}], "u_by_charge_in_hse06_ev": {"0": -0.47}, "states_in_hse06": [{"charge": "+1", "unpaired_electrons": 0, "lowest_of_the_charges_tried_at_fermi_levels": "below 3.56 eV", "formation_energy_in_r2scan_ev": 0.61, "correction_included_in_hse06_ev": 0.27, "bonds_of_the_added_P": "N at 1.62, N at 1.62, N at 1.64, N at 1.67 Å", "unpaired_electrons_tried_in_either_method": [0], "starts": {"HSE06": 1, "r²SCAN": 7}, "largest_force_ev_per_angstrom": 0.006}, {"charge": "0", "unpaired_electrons": 1, "carriers": "on or beside the defect", "formation_energy_in_r2scan_ev": 3.68, "bonds_of_the_added_P": "N at 1.64, N at 1.65, N at 1.69, N at 1.76 Å", "atoms_with_most_spin": [{"atom": "P110", "spin": 0.31}], "unpaired_electrons_tried_in_either_method": [1], "starts": {"HSE06": 1, "r²SCAN": 11}, "largest_force_ev_per_angstrom": 0.042, "relaxed_positions_of_atoms_that_moved_over_0.15_angstrom": {"N15": [1.4, 8.68, 1.74], "P110": [1.13, 8.29, 3.44]}}, {"charge": "−1", "unpaired_electrons": 0, "carriers": "on or beside the defect", "lowest_of_the_charges_tried_at_fermi_levels": "above 3.56 eV", "formation_energy_in_r2scan_ev": 6.37, "correction_included_in_hse06_ev": 0.24, "bonds_of_the_added_P": "N at 1.65, N at 1.66, N at 1.66 Å", "other_minima": [{"uncorrected_energy_over_this_in_hse06_ev": 0.92, "unpaired_electrons": 2, "carriers": "some trapped elsewhere in the film"}], "unpaired_electrons_tried_in_either_method": [0, 2], "starts": {"HSE06": 2, "r²SCAN": 18}, "largest_force_ev_per_angstrom": 0.017, "relaxed_positions_of_atoms_that_moved_over_0.15_angstrom": {"Si101": [10.85, 8.5, 1.47], "P110": [0.89, 8.18, 3.93]}}]}